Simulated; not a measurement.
{"formula": "Cu4Ag3", "space_group": "C2/m", "property": "electric field gradients and quadrupole couplings", "method": {"name": "r²SCAN", "program": "dft", "known_error": "In our tests on 74 crystals, 83 quadrupole couplings of various elements lay typically 10% from the measured ones, and within 25% four times in five, though small ones can be far off."}, "notes": ["The gradients are for atoms at rest. Vzz is the tensor's principal value of largest size. A coupling is the size of eQVzz/h, for the isotope's tabulated quadrupole moment Q (Stone, IAEA, INDC(NDS)-0833, 2021). A site's number counts its element's sites in the structure's order."], "caution": "Some of these results are doubtful; see the notes after them.", "structure": {"cell": {"a": 9.474, "b": 2.813, "c": 7.353, "beta": 92.39}, "sites": [["Cu", "4i", 0.1449, 0, 0.4605], ["Cu", "4i", 0.4609, 0, 0.3078], ["Ag", "2a", 0, 0, 0], ["Ag", "4i", 0.2651, 0, 0.824]], "relaxed_in": "r²SCAN", "starting_structure": "a calculated one from the Open Quantum Materials Database"}, "values": {"sites": {"Cu1": {"Vzz_1e21_V_per_m2": 0.31, "asymmetry": 0.72, "Vzz_axis": "at 54° to its shortest bond (to Cu)", "isotope": "63Cu", "quadrupole_coupling_size_MHz": 1.64, "highest_NQR_line_MHz": 0.891}, "Cu2": {"Vzz_1e21_V_per_m2": -0.37, "asymmetry": 0.98, "isotope": "63Cu", "quadrupole_coupling_size_MHz": 1.97, "highest_NQR_line_MHz": 1.13}, "Ag1": {"Vzz_1e21_V_per_m2": 1.3, "asymmetry": 0.35}, "Ag2": {"Vzz_1e21_V_per_m2": 0.66, "asymmetry": 0.94}}}, "ground_state": {"method": "r²SCAN", "program": "dft", "energy_above_hull_meV_per_atom": 80, "magnetic_order": "none"}, "notes_on_the_results": {"notes": ["At Cu1, a coarser mesh of k-points changes the gradient by 16%.", "At Cu2, a coarser mesh of k-points changes the gradient by 12%.", "By Löwdin's projections, Cu1's d orbitals hold 9.82 electrons, and dxy + dx²−y² − (dxz + dyz)/2 − dz² is −0.01, with z along the axis of Vzz; Cu2's d orbitals hold 9.83 electrons, and dxy + dx²−y² − (dxz + dyz)/2 − dz² is 0.00, with z along the axis of Vzz. These counts move charge from anions to cations, so they compare only between sites with like neighbours, and to about 0.03 electron. A positive imbalance makes Vzz more positive, but uneven p orbitals, which aren't counted, often outweigh it.", "At Ag1 and Ag2, a coarser mesh of k-points may change the gradient by up to a quarter, or by 0.04 × 10²¹ V/m² where it is small.", "Where the asymmetry is near 1, Vzz's sign and axis say little."]}, "run_times": {"this_property": ["r²SCAN single point with electric field gradients, 2 runs (7 atoms): 37 s (2,100 k-points) and 66 s (4,200 k-points) on 16 vCPUs (Intel Xeon).", "r²SCAN single point (7 atoms, 960 k-points): 22 s on 16 vCPUs (Intel Xeon).", "Together these used 33 vCPU-minutes."]}}